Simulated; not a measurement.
{"formula": "Cu2FeGaO4", "space_group": "P-3m1", "property": "band gap and magnetic moments under pressure", "method": {"name": "r²SCAN+U (U = 2.5 eV on Fe), from cells of slightly less and more volume with the shape and atoms relaxed, at 0 K", "program": "dft", "known_error": "In our tests of r²SCAN on nine mostly stiff crystals without moments, the gap's dE/d ln V was on average 1.0 eV from the measured one and its dE/dP 7 meV per GPa, though a soft crystal's error per GPa can be many times that, and those tests say nothing of a magnet's slopes."}, "notes": ["The remaining notes are on the crystal's structure and ground state.", "r²SCAN binds monovalent Cu in oxides too weakly against divalent Cu and the metal, by about 0.1 eV for each Cu atom in our test against measurement. So it makes Cu₂O unstable against CuO and Cu, though the real one is stable.", "In our tests on oxides, the gap in r²SCAN with a U missed measured ones by 0.5 eV on average, and was about as often too wide as too narrow.", "r²SCAN+U can choose the wrong magnetic order, or give one to a crystal that really has none."], "caution": "Some of these results are doubtful; see the notes after them.", "structure": {"cell": {"a": 3, "c": 11.439}, "sites": [["Cu", "2d", "1/3", "2/3", 0.2511], ["Fe", "1a", 0, 0, 0], ["Ga", "1b", 0, 0, 0.5], ["O", "2d", "1/3", "2/3", 0.0915], ["O", "2d", "1/3", "2/3", 0.4129]], "relaxed_in": "r²SCAN+U (U = 2.5 eV on Fe)", "starting_structure": "a calculated one from the Open Quantum Materials Database"}, "values": {"gap_slope_with_pressure_meV_per_GPa": -6.2, "gap_slope_with_log_volume_eV": 0.97, "least_direct_gap_slope_with_log_volume_eV": 0.76, "log_moment_slope_with_log_volume": 0.06, "hydrostatic_bulk_modulus_GPa": 157}, "ground_state": {"method": "r²SCAN+U", "program": "dft", "energy_above_hull_meV_per_atom": 9, "band_gap_eV": 1.0, "magnetic_order": "antiferromagnetic"}, "notes_on_the_results": {"notes": ["With 2% less and more volume (steps of 0.02 in ln V), and the shape and atoms relaxed, in the same magnetic order, the pressure changes by +3.27 and −3.02 GPa, which is a bulk modulus of 157 GPa. Each 1% of volume changes a by 0.44% and c by 0.11%.", "The r²SCAN+U gap changes by −21 meV when squeezed and by +17 meV when stretched, so dE/d ln V is 0.97 eV and dE/dP is −6.2 meV per GPa.", "The least direct gap changes by −17 meV when squeezed and by +14 meV when stretched, so its dE/d ln V is 0.76 eV and its dE/dP is −4.9 meV per GPa.", "The integral of the spin density's size, which is 0.59 μB per atom, changes by −0.13% when squeezed and by +0.12% when stretched, so d ln m/d ln V is 0.06.", "A slope of under 1 eV in the volume is within the method's error, so even its sign is unsure."]}, "run_times": {"this_property": ["r²SCAN+U relaxation in a fixed cell, 7 runs (32 atoms, 108 k-points, spin-polarised): from 47 s (3 steps) to 75 s (4 steps) on 16 vCPUs, summing to 6.8 min.", "r²SCAN+U single point with band energies, 3 runs (32 atoms, 108 k-points, bands at 44 k-points, spin-polarised): 41 to 50 s each on 16 vCPUs (AMD EPYC), summing to 2.3 min.", "Together these used 2.4 vCPU-hours."]}}